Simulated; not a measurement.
{"formula": "LiH", "space_group": "Fm-3m", "property": "relaxed structure and ground state", "method": {"name": "PBEsol", "program": "VASP 6.6.1", "in_general": "The crystal is relaxed with density functional theory in VASP, a plane-wave PAW code, using PBEsol, a GGA functional, with spin. DFT starts from a learned potential's guess (PET-MAD or PET-OMat) where that lies near the starting structure, and from the starting structure too where the guess goes far. A few collinear magnetic orders are tried wherever a moment survives, and the relaxation keeps the starting symmetry unless such an order lowers it. All this is at 0 K, for perfectly ordered crystals, without zero-point energy, spin–orbit coupling, a Hubbard U or long-range dispersion forces. VASP gives the energies, forces and stresses, and our own optimiser moves the atoms and the cell, with the stress corrected for the finite cutoff."}, "values": {"volume_Å3_per_atom": 7.89, "density_g_per_cm3": 0.84, "formation_energy_eV_per_atom": -0.448, "band_gap_eV": 2.73, "least_direct_gap_eV": 2.73, "magnetic_order": "none"}, "structure": {"cell": {"a": 3.981}, "sites": [["Li", "4a", 0, 0, 0], ["H", "4b", 0.5, 0.5, 0.5]], "relaxed_in": "PBEsol", "starting_structure": "a measured one, of the deuterated compound, from the Crystallography Open Database", "before_relaxation": {"space_group": "Fm-3m", "cell": {"a": 4.074}, "sites": [["Li", "4a", 0, 0, 0], ["H", "4b", 0.5, 0.5, 0.5]]}}, "measured": ["Measured at an unlisted temperature: a = 4.074 Å (Wu et al., Acta Crystallographica B, 2007; COD 2102764). That crystal had deuterium in place of hydrogen. The relaxed volume is 6.7% smaller."], "notes_on_the_results": {"notes": ["Relaxed LiH: space group Fm-3m, 2 atoms in the primitive cell, 7.89 Å³ per atom, 0.84 g/cm³", "Neighbours: Li has 6 H at 1.99 Å [LiH₆ octahedron]. H has 6 Li at 1.99 Å. The shortest Li–Li distance is 2.82 Å.", "Formation energy: −0.448 eV per atom, from bcc Li (space group Im-3m) and H₂ molecules.", "Magnetism: no moments survive from a start with parallel spins.", "Band gap (PBEsol): 2.73 eV, direct, at X."]}, "run_times": {"this_calculation": ["VASP, PBEsol single point, 2 runs (2 atoms): 4 s (11×11×11 k-mesh) and 6 s (7×7×7 k-mesh, spin-polarised, light settings) on 16 vCPUs (AMD EPYC).", "The learned potential PET-OMat, finite-difference Hessian to precondition DFT's relaxation (2 atoms): 9 s on 4 vCPUs (AMD EPYC).", "VASP, PBEsol relaxation (2 atoms, 7×7×7 k-mesh, 2 steps): 6 s on 16 vCPUs (AMD EPYC).", "VASP, PBEsol single point with band energies (2 atoms, 8×8×8 k-mesh, bands at 145 k-points): 5 s on 16 vCPUs (AMD EPYC).", "Together these used 6.2 vCPU-minutes."]}}